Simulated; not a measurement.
{"formula": "AgSeS", "space_group": "P2/m", "property": "relaxed structure and formation energy", "method": {"name": "r²SCAN", "program": "dft", "known_error": "On compounds other than oxides and halides in our tests, it missed measured formation enthalpies by 0.06 eV per atom and volumes by 1.6% on average. Its competing phases and elements may have used any of our builds. Put on one zero, their energies agreed within 0.13 meV per atom in nine of ten, but about one magnetic run in fifty ended in another state."}, "notes": ["A learned potential took the relaxation's first steps, and DFT finished it. No distortion of lower symmetry was looked for, except any that an order of spins or orbitals brings, so the crystal may be unstable against one.", "The hull is built from a list of measured and predicted phases of these elements, in the same method. Most of those were relaxed by a learned potential and then loosely by DFT, which in a few left the potential's cell as it was.", "In our tests the cohesive energies of 22 transition metals missed by 0.4 eV per atom on average, and a compound carries its elements' errors in proportion.", "The states at the Fermi level are averaged over about 0.1 eV.", "A label such as Ag1 counts that element's sites, in the structure's order.", "The formation energy is relative to fcc Ag, trigonal Se and orthorhombic S₈."], "structure": {"cell": {"a": 5.354, "b": 4.086, "c": 6.726, "beta": 109.33}, "sites": [["Ag", "1a", 0, 0, 0], ["Ag", "1h", 0.5, 0.5, 0.5], ["Se", "2m", 0.1585, 0, 0.4191], ["S", "2n", 0.3589, 0.5, 0.0682]], "relaxed_in": "r²SCAN", "before_relaxation": {"source": "a calculated one from the Alexandria database", "space_group": "P2/m", "cell": {"a": 5.333, "b": 4.137, "c": 6.808, "beta": 107.95}, "sites": [["Ag", "1a", 0, 0, 0], ["Ag", "1h", 0.5, 0.5, 0.5], ["Se", "2m", 0.1614, 0, 0.417], ["S", "2n", 0.3571, 0.5, 0.0683]]}}, "values": {"formation_energy_eV_per_atom": -0.041, "energy_above_hull_meV_per_atom": 43, "cohesive_energy_eV_per_atom": 2.83, "band_gap_eV": 0.0, "states_at_fermi_level_per_eV_per_atom": 0.46, "unenhanced_sommerfeld_coefficient_mJ_per_K2_per_mol_of_atoms": 1.1, "density_g_per_cm3": 5.24, "volume_Å3_per_atom": 23.14, "magnetic_order": "none", "dimensions_of_bonding": 3, "is_polar": false, "nearest_neighbours_Å": {"S–S": 2.01, "Se–Se": 2.3, "Ag–Se": 2.66}, "neighbours": {"Ag1": "2 Se at 2.66 Å and 4 S at 2.74 Å [AgSe₂S₄ octahedron, angles 82 to 98°]", "Ag2": "4 Se at 2.67 Å and 2 S at 2.75 Å [AgSe₄S₂ octahedron, angles 80 to 100°]", "Se": "1 Se at 2.30 Å and 3 Ag (1 at 2.66 and 2 at 2.67 Å)", "S": "1 S at 2.01 Å and 3 Ag (2 at 2.74 and 1 at 2.75 Å)"}, "lowest_mixture_of_other_formulas": [{"formula": "AgS2", "space_group": "Pa-3", "share_of_atoms": 0.5, "formation_energy_eV_per_atom": -0.08, "structure_is_by_analogy": true}, {"formula": "AgSe2", "space_group": "Pnnm", "share_of_atoms": 0.5, "formation_energy_eV_per_atom": -0.088, "structure_is_by_analogy": true}], "energy_above_that_mixture_meV_per_atom": 43}, "notes_on_the_results": {"notes": ["Through its 2 Se and 4 S, Ag1 shares edges with 6 Ag. Through its 4 Se and 2 S, Ag2 shares edges with 6 Ag.", "Another structure of this formula, one from Alexandria in space group P2/m too but with its atoms arranged differently, lies 28 meV per atom below the crystal. That structure has a formation energy of −0.070 eV per atom and 21.9 Å³ per atom, and is listed with 6 atoms in its primitive cell. On its own mesh of k-points, that structure's gap is zero in r²SCAN.", "No lower state came from starting with parallel or opposed spins."]}, "run_times": {"relaxation_and_ground_state": ["The learned potential PET-MAD, first guess at the structure, which DFT may not use (6 atoms): 16 s on 4 vCPUs (AMD EPYC).", "r²SCAN single point, 8 runs (6 atoms): from 10 s (240 k-points, light settings) to 28 s (630 k-points) on 4 vCPUs (AMD EPYC), summing to 2.1 min.", "r²SCAN single point, 4 runs (12 atoms, spin-polarised, light settings): from 7 s (120 k-points) to 13 s (147 k-points) on 16 vCPUs (AMD EPYC), summing to 35 s.", "r²SCAN relaxation (6 atoms, 280 k-points, 7 steps): 10 s on 16 vCPUs (AMD EPYC).", "r²SCAN single point with band energies (6 atoms, 300 k-points, bands at 427 k-points): 9 s on 16 vCPUs (AMD EPYC).", "Together these used 24 vCPU-minutes."]}}